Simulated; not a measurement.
{"formula": "ZnMo6Te6", "space_group": "C2", "property": "relaxed structure and formation energy", "method": {"name": "r²SCAN+rVV10", "program": "dft", "known_error": "On layered crystals in our tests, it missed measured formation enthalpies by 0.08 eV per atom and volumes by 1.9% on average. Its competing phases and elements may have used any of our builds. Put on one zero, their energies agreed within 0.13 meV per atom in nine of ten, but about one magnetic run in fifty ended in another state."}, "notes": ["A learned potential took the relaxation's first steps, and DFT finished it. No distortion of lower symmetry was looked for, except any that an order of spins or orbitals brings, so the crystal may be unstable against one.", "The values with spin–orbit coupling rest on a further run, with no atom moved. All the others leave it out.", "The hull is built from a list of measured and predicted phases of these elements, in the same method. Most of those were relaxed by a learned potential and then loosely by DFT, which in a few left the potential's cell as it was.", "In our tests the cohesive energies of 22 transition metals missed by 0.4 eV per atom on average, and a compound carries its elements' errors in proportion.", "A label such as Mo1 counts that element's sites, in the structure's order.", "The formation energy is relative to hcp Zn, bcc Mo and trigonal Te.", "Our list of phases has no other structure of this formula, so none was compared."], "caution": "Some of these results are doubtful; see the notes after them.", "structure": {"cell": {"a": 17.766, "b": 4.564, "c": 9.639, "beta": 122.49}, "sites": [["Zn", "2a", 0, 0, 0], ["Mo", "4c", 0.1485, 0.7695, 0.91], ["Mo", "4c", 0.1945, 0.2694, 0.8141], ["Mo", "4c", 0.2039, 0.2698, 0.0957], ["Te", "4c", 0.0295, 0.2808, 0.7912], ["Te", "4c", 0.1318, 0.7698, 0.6042], ["Te", "4c", 0.1566, 0.759, 0.2195]], "relaxed_in": "r²SCAN+rVV10", "before_relaxation": {"source": "a guess, made by putting other elements into another crystal's structure, and relaxing or resizing it with learned potentials", "space_group": "C2", "cell": {"a": 17.682, "b": 4.606, "c": 9.996, "beta": 122.34}, "sites": [["Zn", "2a", 0, 0, 0], ["Mo", "4c", 0.1483, 0.7587, 0.9116], ["Mo", "4c", 0.1953, 0.2583, 0.8207], ["Mo", "4c", 0.2027, 0.2575, 0.0903], ["Te", "4c", 0.0285, 0.2739, 0.7942], ["Te", "4c", 0.134, 0.7595, 0.619], ["Te", "4c", 0.1551, 0.7432, 0.2101]]}}, "values": {"formation_energy_eV_per_atom": -0.269, "energy_above_hull_meV_per_atom": 9, "cohesive_energy_eV_per_atom": 4.32, "band_gap_eV": 0.0, "states_at_fermi_level_per_eV_per_atom": 0.06, "unenhanced_sommerfeld_coefficient_mJ_per_K2_per_mol_of_atoms": 0.15, "density_g_per_cm3": 7.09, "volume_Å3_per_atom": 25.36, "magnetic_order": "none", "formation_energy_with_spin_orbit_eV_per_atom": -0.261, "band_gap_with_spin_orbit_eV": 0.0, "states_at_fermi_level_with_spin_orbit_per_eV_per_atom": 0.06, "dimensions_of_bonding": 2, "is_polar": true, "nearest_neighbours_Å": {"Mo–Mo": 2.62, "Zn–Te": 2.66, "Mo–Te": 2.8}, "neighbours": {"Zn": "4 Te at 2.66 Å and 4 Mo (2 at 3.36 and 2 at 3.45 Å)", "Mo1": "6 Mo at 2.62 to 2.75 Å, 4 Te at 2.80 to 2.94 Å and 1 Zn at 3.36 Å", "Mo2 and Mo3": "6 Mo at 2.62 to 2.75 Å and 4 Te at 2.80 to 2.94 Å", "Te1 and Te3": "1 Zn at 2.66 Å and 4 Mo at 2.82 to 2.94 Å", "Te2": "4 Mo (2 at 2.80 and 2 at 2.85 Å)"}, "lowest_mixture_of_other_formulas": [{"formula": "Mo3Te4", "space_group": "R-3", "share_of_atoms": 0.673, "formation_energy_eV_per_atom": -0.291, "structure_is_from": "the Materials Project"}, {"formula": "Mo", "share_of_atoms": 0.173}, {"formula": "ZnTe", "space_group": "F-43m", "share_of_atoms": 0.154, "formation_energy_eV_per_atom": -0.534, "structure_is_from": "the Materials Project"}], "energy_above_that_mixture_meV_per_atom": 9}, "notes_on_the_results": {"notes": ["The states at the Fermi level are averaged over about 0.1 eV. Its bands overlap so little that this average may be what gives it most of them, so they and the Sommerfeld coefficient are only rough.", "Through its 4 Te, Zn shares edges with 4 Mo, and corners with 8 Mo. Through their 4 Te, Mo1 and Mo3 each share edges with 1 Zn and 4 Mo, and corners with 1 Zn and 4 Mo (Mo–Te–Mo 54 to 104°). Through its 4 Te, Mo2 shares edges with 4 Mo, and corners with 2 Zn and 4 Mo (Mo–Te–Mo 54 to 106°).", "The strongest bonds, judged by their lengths, form layers, and the shortest contact between those is Te–Te at 3.96 Å.", "No lower state came from starting with parallel spins.", "It has no gap, as the valence and conduction bands overlap, by at least 0.05 eV.", "With spin–orbit coupling it has no gap, as the valence and conduction bands overlap by at least 0.04 eV. Without it there is none, as they overlap by at least 0.05 eV. The two overlaps come from different k-points, so a change in them needn't all be the coupling's.", "Its bands, in r²SCAN+rVV10, touch or overlap only slightly, and that functional can close a real gap."]}, "run_times": {"relaxation_and_ground_state": ["The learned potential PET-MAD, first guess at the structure, which DFT may not use (13 atoms): 13 s on 4 vCPUs (AMD EPYC).", "r²SCAN+rVV10 single point (13 atoms, 36 k-points, spin-polarised): 28 s on 4 vCPUs (AMD EPYC).", "r²SCAN+rVV10 single point, 3 runs (13 atoms, 120 k-points, light settings): from 11 s to 24 s (spin-polarised) on 16 vCPUs (AMD EPYC), summing to 52 s.", "r²SCAN+rVV10 relaxation, 2 runs (13 atoms): 30 s (288 k-points, 2 steps) and 37 s (120 k-points, 8 steps) on 16 vCPUs (AMD EPYC).", "r²SCAN+rVV10 single point with band energies, 3 runs (13 atoms, 135 k-points): from 16 s (bands at 11 k-points) to 47 s (bands at 220 k-points) on 16 vCPUs (AMD EPYC), summing to 82 s.", "r²SCAN+rVV10 single point with density of states (13 atoms, 81 k-points, 648-point k-mesh for the density of states): 47 s on 16 vCPUs (AMD EPYC).", "r²SCAN+rVV10+SOC single point with density of states (13 atoms, 81 k-points, 648-point k-mesh for the density of states): 9.5 min on 16 vCPUs (AMD EPYC).", "r²SCAN+rVV10+SOC single point with band energies (13 atoms, 81 k-points, bands at 11 k-points): 35 s on 16 vCPUs (AMD EPYC).", "Together these used 3.8 vCPU-hours."]}}